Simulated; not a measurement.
{"series": "The hops that limit the travel of guests between the sites in zinc-blende GaP, at the charge 0", "what_changes": "the guest", "about": "These values are gathered from the members' own records, and the series may have further members that aren't given here. A pair of members is compared in the methods that have both. The methods disagree on it if two put it in opposite orders, each by more than any stated margin, and it's otherwise too close to tell if one is within that margin. Signs are counted likewise. A percentage is null where the mean size is within the margin. Agreement between methods doesn't show that they're right.", "quantities": [{"quantity": "the migration volume, in Å³", "methods_and_checks": ["Plane-wave PAW DFT, from supercells' stresses, with each method on its own lattice. This kind missed its check against measurements. The main methods missed five measured migration volumes, all small, by 93% of their mean size on average. Only one was in a host with a gap, germanium, where r²SCAN has the right sign but over twice the size. No saddle's anisotropy was checked. A migration volume can depend on the supercell's size, mostly in oxides and Ge. In r²SCAN a larger supercell changed 13 of 77 migration volumes by over 10% and 0.5 Å³, with a median of 19% among those. Ten of them were among the 32 in oxides, and two among the five in Ge."], "members": [{"member": "an interstitial Ar", "r²SCAN": 2.8, "HSE06": 3.1, "PBEsol": 2.7}, {"member": "an interstitial C"}, {"member": "an interstitial Ge", "note": "The atom that moves most is Ga. In its lowest form the added Ge has taken a site of P, and the lattice nearby has made room for the P that it ousted.", "r²SCAN": 0.4, "DD-r²SCAN": 0.4}, {"member": "an interstitial He", "r²SCAN": 2.5, "HSE06": 2.4, "PBEsol": 2.4}, {"member": "an interstitial Hf", "note": "The atom that moves most is Ga.", "r²SCAN": 7.7, "HSE06": 7.7, "PBEsol": 7.0}, {"member": "an interstitial Mn", "r²SCAN": 5.9, "HSE06": 6.2, "PBEsol": 7.2}, {"member": "an interstitial Mo", "note": "By the search, a change of spin on the way could lower the barrier.", "r²SCAN": 17.1, "HSE06": 17.5, "PBEsol": 17.1}, {"member": "an interstitial N", "r²SCAN": -0.8, "HSE06": -0.8, "PBEsol": -0.6}, {"member": "an interstitial Ni", "r²SCAN": -1.2, "HSE06": -1.1, "DD-r²SCAN": -1.2}, {"member": "an interstitial O", "HSE06": -1.0}, {"member": "an interstitial Pd", "r²SCAN": 2.9, "HSE06": 2.7, "PBEsol": 2.5}, {"member": "an interstitial Pt", "r²SCAN": 0.4, "PBEsol": -1.3, "DD-r²SCAN": -1.1}, {"member": "an interstitial Ru", "r²SCAN": 8.3, "HSE06": 8.2, "PBEsol": 8.8}, {"member": "an interstitial S", "note": "The atom that moves most is Ga.", "r²SCAN": 2.5, "HSE06": 2.6, "PBEsol": 2.6}, {"member": "an interstitial Si", "note": "In its lowest form the added Si has taken a site of P, and the lattice nearby has made room for the P that it ousted.", "r²SCAN": -5.7, "HSE06": -4.6, "PBEsol": -4.6}, {"member": "an interstitial W", "note": "By the search, a change of spin on the way could lower the barrier.", "r²SCAN": 17.3}, {"member": "an interstitial Zn", "note": "In its lowest form the added Zn has taken a site of Ga, and the atom between the sites is the Ga that it ousted.", "r²SCAN": -1.0, "HSE06": -1.4, "PBEsol": -1.1}, {"member": "an interstitial Zr", "note": "The atom that moves most is Ga.", "r²SCAN": 5.1, "HSE06": 6.0, "PBEsol": 3.8}, {"member": "an interstitial vanadium", "r²SCAN": 8.9, "HSE06": 8.8, "PBEsol": 8.9}]}]}